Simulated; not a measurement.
{"material": "amorphous SiO₂/largely crystalline HfO₂ with an oxide layer of 75% Ta and 25% V", "family": "dipole layers between amorphous silica and largely crystalline hafnia", "design": {"dopant": "Ta", "codopant": "V", "share": 25}, "added_cations_1e14_per_cm2": {"Ta": 5.44, "V": 1.81}, "method": "Learned potentials made this structure. NEP89 quenched the two films, and PET-MAD relaxed them, and then, with every mass set to 25 u, melted the middle of the stack at 5000 K, held it at 3200 K for 4.5 ps, cooled it to 1400 K in 9 ps and then to 100 K, and relaxed it. r²SCAN at 500 eV (PAW, Γ point, dipole correction) then relaxed it for up to 12 steps, towards 0.12 eV/Å. Atoms tagged 0 stayed where the potentials put them, and those tagged 2 moved as one body. The undoped stacks' and crystalline oxides' values were calculated beforehand in the DFT code, with the same PAW files. A threshold shift is the vacuum step of a blank, which is the same stack with a layer of HfO₂, less this stack's.", "check_against_measurements": "This method missed its check: for six elements, differences between mean shifts were 0.32 V off, where 0.25 was allowed and predicting no change gives 0.44. That supports a large change's direction, and not its size. The other quantities are unchecked. No measured shift was compared for V.", "limits": "There is no silicon channel, gate metal or fixed charge, and the layer was put at the interface by hand. The potentials have no explicit long-range electrostatics. PET-MAD's energies favour large dipoles more than r²SCAN's do, so it probably exaggerates differences between layers. The slab's free faces can set its gap. The melt's height is fixed by an assumed volume for each oxide, which the added thickness mostly repeats.", "note": "This is one small glass. Its step scatters from glass to glass by 0.6 to 1.2 V, depending on the layer, so only the mean of many is a prediction. A state's shares are as the DFT code divides it among the atoms, and another division would give other shares.", "zero_of_the_shifts": "The blank only adds HfO₂ to HfO₂, which should shift nothing, yet its vacuum step lies 0.26 ± 0.05 V from that of the stack with no layer, for an unknown cause. So the zero of these shifts is unsure by about that much, and those from the blank were mostly more negative than the measured ones. This layer's mean shift is negative from the blank and positive from the stack with no layer, so the calculation doesn't show which way it moves a threshold.", "threshold_shift_of_all_cells_V": {"mean": -0.199, "standard_error": 0.051, "cells": 126, "mean_from_the_stack_with_no_layer": 0.058}, "r2SCAN": {"vacuum_step_hafnia_less_silica_eV": -1.834, "slab_gap_eV": 2.123, "highest_filled_state_shares": {"O": 0.96, "Si": 0.0, "Hf": 0.04, "Ta": 0.0, "V": 0.0}, "lowest_empty_state_shares": {"O": 0.28, "Si": 0.0, "Hf": 0.02, "Ta": 0.02, "V": 0.68}, "threshold_shift_V": -0.11, "largest_force_left_eV_per_angstrom": 0.075, "dopants": {"Ta": {"effective_coordination_number": 5.24, "oxygen_bond_angstrom": 1.958, "share_of_its_oxygens_on_Si": 0.32, "share_of_its_oxygens_on_Hf": 0.5}, "V": {"effective_coordination_number": 3.81, "oxygen_bond_angstrom": 1.713, "share_of_its_oxygens_on_Si": 0.0, "share_of_its_oxygens_on_Hf": 0.62}}, "Si_O_Si_bridges": 39, "oxygens_on_one_Si": 18, "O_O_bonds": 0}, "structure_from_the_learned_potentials": {"cell_angstrom": [10.5, 10.5, 30.0], "elements": "O O O O O Si Si O Si Si Si Si O O O O O O Si O O O Si O Si Si O Si Si O O O O O O Si O O O O Si O O O O Si Si Si O O O Si Si Si O O O O O O O Si O O O Si O O Si Si O O Hf Hf O Hf Hf O Hf O O O O O Hf O O O O Hf O O Hf Hf Hf Hf Hf O Hf O O Hf Hf O O O O O O O O Hf O O Hf O Hf O O O O O Hf O O Hf O O O O O Hf O O O O Hf O Hf O O O Hf O Ta O O Ta O O V O O O O O Ta O Ta O O O O O O O O O Ta V O Ta", "tags": "1110001010101101001111000100110001011100111010110101001111011100011100002121211222111211111221211111222121112222222222212111111221222111211212221111111111111111111111111111", "positions_angstrom": [[7.687, 0.398, 10.286], [1.401, 8.099, 9.934], [10.281, 5.639, 13.602], [3.056, 2.138, 5.374], [9.836, 2.84, 7.667], [6.588, 8.017, 8.624], [8.647, 5.674, 13.595], [6.633, 6.939, 7.42], [2.89, 8.25, 9.433], [5.746, 5.693, 6.932], [5.283, 3.875, 11.257], [9.728, 3.36, 6.113], [9.74, 9.386, 10.326], [6.024, 1.546, 15.216], [7.892, 8.933, 8.469], [9.96, 4.06, 10.502], [4.562, 0.267, 6.542], [6.863, 2.815, 7.607], [6.614, 6.683, 11.579], [2.566, 4.729, 13.368], [7.328, 1.446, 12.852], [6.667, 7.445, 10.138], [1.737, 2.535, 6.208], [1.404, 1.349, 7.284], [3.181, 6.99, 6.787], [0.18, 5.468, 10.169], [0.522, 5.616, 8.616], [4.098, 9.515, 7.408], [0.089, 8.145, 10.858], [3.521, 9.343, 12.967], [2.936, 9.624, 8.56], [5.341, 8.984, 8.298], [10.031, 4.957, 6.238], [1.565, 2.984, 11.734], [1.696, 6.51, 6.386], [0.14, 2.676, 11.038], [3.932, 8.343, 10.64], [5.199, 0.134, 17.423], [3.284, 7.019, 8.422], [5.412, 4.876, 8.293], [5.207, 1.6, 16.59], [0.468, 1.707, 9.787], [6.215, 5.171, 11.226], [1.871, 3.975, 6.977], [3.755, 4.289, 11.031], [6.883, 3.196, 6.012], [9.922, 7.628, 17.999], [2.37, 4.378, 11.806], [3.531, 8.483, 6.286], [0.572, 8.278, 12.387], [0.426, 2.668, 5.252], [4.683, 8.801, 11.99], [5.512, 3.273, 8.407], [0.095, 1.511, 8.24], [9.8, 6.754, 10.573], [7.963, 6.641, 12.47], [1.544, 5.53, 11.041], [8.041, 4.177, 13.34], [6.562, 4.777, 5.883], [5.772, 9.992, 11.809], [8.455, 9.872, 12.637], [8.686, 10.042, 9.304], [9.449, 0.382, 8.142], [4.343, 6.039, 6.207], [8.344, 2.953, 5.405], [7.23, 0.163, 11.835], [5.625, 2.904, 9.987], [5.493, 7.476, 12.47], [0.892, 5.282, 7.078], [4.426, 1.811, 6.165], [4.299, 2.592, 7.588], [5.72, 2.302, 5.317], [7.259, 1.75, 24.318], [0.057, 3.095, 20.358], [2.006, 0.606, 24.737], [8.426, 0.278, 19.379], [3.758, 1.756, 24.317], [7.13, 9.093, 15.863], [1.698, 9.288, 13.604], [2.003, 5.86, 24.745], [0.256, 3.01, 22.738], [9.006, 8.299, 24.686], [2.883, 7.115, 17.449], [8.406, 3.835, 17.489], [1.393, 5.415, 14.707], [5.511, 0.606, 24.74], [5.936, 2.502, 17.696], [2.021, 6.801, 21.283], [2.883, 4.807, 16.242], [7.154, 8.09, 20.689], [9.532, 4.664, 20.963], [0.254, 5.535, 22.93], [3.754, 7.01, 24.315], [6.896, 3.244, 19.234], [9.007, 9.667, 23.208], [4.216, 5.481, 17.727], [3.704, 7.593, 20.703], [1.801, 9.752, 15.667], [0.104, 6.478, 20.938], [4.163, 8.834, 19.038], [9.004, 5.858, 24.748], [0.256, 1.752, 24.318], [5.508, 9.671, 23.212], [5.669, 6.827, 16.895], [5.506, 5.862, 24.744], [3.574, 1.166, 19.851], [5.488, 9.623, 21.118], [1.822, 4.038, 21.036], [7.259, 0.284, 22.92], [5.506, 3.048, 24.692], [9.007, 3.044, 24.7], [2.005, 9.673, 23.208], [2.003, 8.301, 24.681], [0.255, 8.261, 22.728], [7.257, 7.007, 24.317], [0.255, 0.288, 22.922], [9.006, 4.417, 23.225], [7.266, 3.007, 22.739], [5.502, 8.302, 24.687], [3.478, 3.566, 18.446], [3.757, 8.262, 22.728], [0.371, 8.084, 16.719], [2.172, 3.034, 16.96], [2.257, 9.45, 20.963], [2.153, 7.354, 14.745], [7.365, 5.549, 16.729], [0.58, 3.171, 18.385], [7.261, 8.256, 22.73], [3.755, 5.534, 22.932], [9.639, 10.129, 15.183], [3.76, 0.288, 22.924], [5.506, 4.422, 23.222], [2.008, 3.047, 24.692], [6.133, 4.938, 18.361], [8.795, 7.162, 20.742], [8.819, 2.192, 14.98], [0.254, 7.009, 24.314], [5.401, 3.228, 12.746], [3.688, 3.82, 20.379], [9.005, 0.601, 24.738], [8.73, 2.286, 19.843], [7.258, 5.534, 22.931], [2.003, 4.42, 23.221], [3.758, 3.01, 22.735], [5.914, 8.754, 17.017], [6.84, 9.199, 18.835], [9.582, 9.244, 18.353], [6.722, 3.004, 14.08], [9.23, 1.011, 17.529], [3.656, 1.917, 16.325], [1.999, 0.189, 19.834], [0.721, 1.1, 20.384], [8.543, 6.862, 17.729], [8.252, 6.137, 15.082], [5.63, 3.726, 20.756], [8.632, 9.792, 21.009], [9.352, 0.782, 13.548], [3.727, 5.726, 19.648], [0.095, 10.137, 16.752], [6.571, 1.132, 19.685], [9.667, 2.008, 12.109], [0.481, 3.944, 15.84], [5.59, 6.957, 20.888], [0.698, 0.437, 13.309], [0.375, 6.84, 19.01], [6.331, 4.236, 15.437], [1.635, 10.174, 18.288], [4.207, 8.743, 15.918], [9.674, 2.711, 16.63], [2.644, 8.205, 16.208], [0.819, 1.5, 16.379], [5.054, 10.466, 19.501]]}, "structure_after_r2SCAN": {"cell_angstrom": [10.5, 10.5, 30.0], "elements": "O O O O O Si Si O Si Si Si Si O O O O O O Si O O O Si O Si Si O Si Si O O O O O O Si O O O O Si O O O O Si Si Si O O O Si Si Si O O O O O O O Si O O O Si O O Si Si O O Hf Hf O Hf Hf O Hf O O O O O Hf O O O O Hf O O Hf Hf Hf Hf Hf O Hf O O Hf Hf O O O O O O O O Hf O O Hf O Hf O O O O O Hf O O Hf O O O O O Hf O O O O Hf O Hf O O O Hf O Ta O O Ta O O V O O O O O Ta O Ta O O O O O O O O O Ta V O Ta", "tags": "1110001010101101001111000100110001011100111010110101001111011100011100002121211222111211111221211111222121112222222222212111111221222111211212221111111111111111111111111111", "positions_angstrom": [[7.608, 0.399, 10.238], [1.313, 8.092, 9.84], [10.088, 5.553, 13.599], [3.056, 2.138, 5.374], [9.836, 2.84, 7.667], [6.588, 8.017, 8.624], [8.458, 5.608, 13.609], [6.633, 6.939, 7.42], [2.829, 8.244, 9.413], [5.746, 5.693, 6.932], [5.164, 3.88, 11.235], [9.728, 3.36, 6.113], [9.697, 9.422, 10.341], [5.74, 1.477, 15.168], [7.892, 8.933, 8.469], [9.875, 4.054, 10.48], [4.562, 0.267, 6.542], [6.863, 2.815, 7.607], [6.516, 6.682, 11.576], [2.437, 4.736, 13.383], [7.182, 1.42, 12.794], [6.623, 7.449, 10.143], [1.737, 2.535, 6.208], [1.404, 1.349, 7.284], [3.181, 6.99, 6.787], [0.096, 5.466, 10.148], [0.522, 5.616, 8.616], [4.098, 9.515, 7.408], [0.026, 8.138, 10.8], [3.43, 9.306, 13.034], [2.936, 9.624, 8.56], [5.341, 8.984, 8.298], [10.031, 4.957, 6.238], [1.459, 3.002, 11.754], [1.696, 6.51, 6.386], [0.05, 2.674, 11.036], [3.8, 8.319, 10.676], [4.84, 0.047, 17.37], [3.284, 7.019, 8.422], [5.412, 4.876, 8.293], [4.88, 1.506, 16.522], [0.438, 1.711, 9.796], [6.097, 5.174, 11.229], [1.871, 3.975, 6.977], [3.64, 4.314, 11.013], [6.883, 3.196, 6.012], [9.49, 7.561, 17.966], [2.265, 4.396, 11.814], [3.531, 8.483, 6.286], [0.517, 8.246, 12.331], [0.426, 2.668, 5.252], [4.567, 8.79, 12.005], [5.512, 3.273, 8.407], [0.095, 1.511, 8.24], [9.706, 6.764, 10.512], [7.853, 6.618, 12.483], [1.424, 5.55, 11.074], [7.823, 4.131, 13.328], [6.562, 4.777, 5.883], [5.644, 9.981, 11.744], [8.308, 9.848, 12.577], [8.66, 10.06, 9.294], [9.449, 0.382, 8.142], [4.343, 6.039, 6.207], [8.344, 2.953, 5.405], [7.101, 0.148, 11.768], [5.556, 2.904, 9.988], [5.401, 7.476, 12.472], [0.892, 5.282, 7.078], [4.426, 1.811, 6.165], [4.299, 2.592, 7.588], [5.72, 2.302, 5.317], [6.787, 1.615, 24.283], [-0.383, 2.973, 20.332], [1.534, 0.472, 24.703], [8.011, 0.184, 19.35], [3.287, 1.622, 24.283], [6.69, 8.987, 15.792], [1.575, 9.224, 13.611], [1.531, 5.725, 24.711], [-0.216, 2.875, 22.704], [8.534, 8.165, 24.652], [2.414, 6.965, 17.492], [8.068, 3.802, 17.471], [1.185, 5.318, 14.698], [5.039, 0.471, 24.706], [5.573, 2.429, 17.634], [1.572, 6.703, 21.222], [2.602, 4.683, 16.226], [6.71, 7.982, 20.654], [9.071, 4.53, 20.919], [-0.218, 5.4, 22.896], [3.282, 6.875, 24.28], [6.466, 3.145, 19.229], [8.535, 9.533, 23.174], [3.843, 5.39, 17.724], [3.258, 7.502, 20.665], [1.41, 9.665, 15.673], [-0.35, 6.353, 20.912], [3.785, 8.709, 18.972], [8.532, 5.723, 24.713], [-0.216, 1.618, 24.284], [5.036, 9.536, 23.178], [5.267, 6.716, 16.85], [5.034, 5.727, 24.71], [3.095, 1.03, 19.79], [5.014, 9.529, 21.074], [1.352, 3.93, 21.01], [6.787, 0.15, 22.885], [5.034, 2.914, 24.658], [8.535, 2.91, 24.666], [1.534, 9.539, 23.174], [1.531, 8.166, 24.646], [-0.217, 8.126, 22.693], [6.785, 6.872, 24.283], [-0.217, 0.153, 22.888], [8.534, 4.282, 23.191], [6.794, 2.873, 22.704], [5.03, 8.168, 24.652], [3.094, 3.455, 18.451], [3.285, 8.127, 22.694], [-0.034, 7.998, 16.701], [1.852, 2.916, 16.932], [1.803, 9.334, 20.929], [1.833, 7.286, 14.768], [7.003, 5.471, 16.687], [0.186, 3.084, 18.367], [6.789, 8.122, 22.696], [3.283, 5.4, 22.897], [9.25, 10.086, 15.161], [3.288, 0.153, 22.89], [5.034, 4.288, 23.188], [1.536, 2.913, 24.658], [5.757, 4.85, 18.343], [8.348, 7.054, 20.747], [8.553, 2.159, 14.959], [-0.218, 6.874, 24.28], [5.235, 3.184, 12.703], [3.236, 3.759, 20.375], [8.533, 0.466, 24.704], [8.285, 2.195, 19.809], [6.786, 5.399, 22.896], [1.531, 4.286, 23.187], [3.286, 2.875, 22.701], [5.527, 8.642, 16.996], [6.433, 9.111, 18.807], [9.175, 9.179, 18.321], [6.523, 2.93, 14.059], [8.852, 0.961, 17.504], [3.326, 1.825, 16.247], [1.535, 0.06, 19.792], [0.194, 0.941, 20.28], [8.074, 6.858, 17.708], [8.04, 6.027, 15.106], [5.172, 3.615, 20.739], [8.165, 9.693, 20.977], [9.168, 0.756, 13.524], [3.326, 5.63, 19.641], [-0.303, 10.067, 16.722], [6.134, 1.034, 19.643], [9.571, 1.984, 12.096], [0.213, 3.833, 15.81], [5.14, 6.872, 20.889], [0.508, 0.351, 13.388], [-0.106, 6.724, 18.982], [6.052, 4.168, 15.38], [1.258, 9.969, 18.263], [3.758, 8.649, 16.001], [9.352, 2.674, 16.661], [2.194, 8.108, 16.287], [0.483, 1.398, 16.422], [4.618, 10.37, 19.444]]}, "run_times": ["melt and quench of 2 cells with the learned potential PET-MAD, 64 runs (172 atoms): 2,149 to 5,078 s each on 4 vCPUs (AMD EPYC, Intel Xeon).", "r²SCAN relaxation, 128 runs (172 atoms): 144 to 738 s each on 16 vCPUs (AMD EPYC, Intel Xeon).", "HSE06 single point, 4 runs (172 atoms): 580 to 1,245 s each on 16 vCPUs (AMD EPYC, Intel Xeon)."]}